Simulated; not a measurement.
{"formula": "Pr5Ir4Sn10", "space_group": "P4/mbm", "property": "electric field gradients and quadrupole couplings", "method": {"name": "r²SCAN", "program": "our DFT code", "known_error": "These runs use's own PAW data, which differ from the ground state's."}, "notes": ["The gradients are for atoms at rest. Vzz is the tensor's principal value of largest size. A coupling is the size of eQVzz/h, for the isotope's tabulated quadrupole moment Q (Stone, IAEA, INDC(NDS)-0833, 2021). A site's number counts its element's sites in the structure's order.", "Spin–orbit coupling is left out, which can move the gradients at and beside Ir and Sn. In our tests it moved some heavy elements' by next to nothing, and Bi's in Bi₂Se₃ by over half.", "In our tests on five metals of lanthanides with 4f in the core, each relaxed in both codes, our DFT code's and VASP's gradients at atoms other than the lanthanide and Pt differed by up to a quarter, and small ones and their asymmetries by more.", "Any hyperfine field from the 4f moments of Pr is left out.", "The remaining notes are on the crystal's structure and ground state.", "Pr is calculated as trivalent, with its 4f electrons held in the core, so their moment and levels are left out. Its PAW file is pslibrary's, regenerated with an added f projector that was set by agreement with VASP.", "The ground state's values with spin–orbit coupling are our DFT code's without it, plus the changes that VASP finds in r²SCAN, since our DFT code can't add it with our PAW files that hold 4f electrons in the core."], "caution": "Some of these results are doubtful; see the notes after them.", "structure": {"cell": {"a": 14.115, "c": 4.681}, "sites": [["Pr", "2a", 0, 0, 0], ["Pr", "4h", 0.1114, 0.6114, 0.5], ["Pr", "4h", 0.3232, 0.8232, 0.5], ["Ir", "8i", 0.0269, 0.2454, 0], ["Sn", "4g", 0.4294, 0.9294, 0], ["Sn", "8i", 0.1553, 0.8014, 0], ["Sn", "8j", 0.0031, 0.1632, 0.5]], "relaxed_in": "r²SCAN", "starting_structure": "a calculated one from the Materials Project"}, "values": {"sites": {"Pr1": {"Vzz_1e21_V_per_m2": null}, "Pr2": {"Vzz_1e21_V_per_m2": null}, "Pr3": {"Vzz_1e21_V_per_m2": null}, "Ir": {"Vzz_1e21_V_per_m2": 8.49, "asymmetry": 0.71, "Vzz_axis": "at right angles to c (towards a neighbouring Sn)", "isotope": "191Ir", "quadrupole_coupling_size_MHz": 168, "highest_NQR_line_MHz": 90.5}, "Sn1": {"Vzz_1e21_V_per_m2": -9.87, "asymmetry": 0.71}, "Sn2": {"Vzz_1e21_V_per_m2": -19.2, "asymmetry": 0.19}, "Sn3": {"Vzz_1e21_V_per_m2": 28.9, "asymmetry": 0.28}}}, "ground_state": {"method": "r²SCAN", "program": "our DFT code", "energy_above_hull_meV_per_atom": 0, "magnetic_order_without_4f_moments": "none"}, "notes_on_the_results": {"notes": ["In 10²¹ V/m², Vzz comes out as +5.51 (asymmetry 0.00) at Pr1, −3.39 (asymmetry 0.89) at Pr2 and +7.37 (asymmetry 0.01) at Pr3. That isn't given as a value, since the 4f electrons are frozen as a round shell, which leaves out their own gradient.", "By Löwdin's projections in our DFT code, Ir's d orbitals hold 8.21 electrons, and dxy + dx²−y² − (dxz + dyz)/2 − dz² is +0.05, with z along the axis of Vzz. These counts move charge from anions to cations, so they compare only between sites with like neighbours, and to about 0.03 electron. A positive imbalance makes Vzz more positive, but uneven p orbitals, which aren't counted, often outweigh it.", "The gradient at Ir is less sure than the known error says.", "At Sn1, Sn2 and Sn3, a coarser mesh of k-points may change the gradient by up to a quarter, or by 0.04 × 10²¹ V/m² where it is small.", "Where the asymmetry is near 1, Vzz's sign and axis say little."]}, "run_times": {"this_property": ["Our DFT code, r²SCAN single point with electric field gradients (38 atoms, 108 k-points): 8.9 min on 4 vCPUs (Intel Xeon).", "Our DFT code, r²SCAN single point with electric field gradients on a coarser k-mesh as a check (38 atoms, 81 k-points): 3.8 min on 4 vCPUs (Intel Xeon).", "Our DFT code, r²SCAN single point (38 atoms, 108 k-points): 56 s on 16 vCPUs (AMD EPYC).", "Together these used 66 vCPU-minutes."]}}